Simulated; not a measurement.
{"film": "amorphous In–Ga–Zn oxide (In:Ga:Zn = 1:3:6)", "defect": "an oxygen vacancy", "method": "Plane-wave PAW DFT in VASP 6.6.1, with the potentials In_d, Ga_d_GW, Zn, O and H, at 450 eV, in a periodic amorphous cell of about 72 metal atoms, made self-consistent at the one k-point (¼, ¼, ¼). Each run begins with a rough one in PBEsol, which in a charged cell gives a BRMIX warning, as it starts from neutral atoms. Every run is a single point at a structure that r²SCAN relaxed in our DFT code, in a cell that a learned potential had quenched. A defect's structure is a minimum from a search about one site. It needn't be the lowest there, nor its charge the stable one. The cell has one defect for about 100 O, and a uniform background cancels any charge. Its O are matched to the perfect film's by the least movement, which also names any vacant site, and a distance from the defect is from the nearest of that site and its H. r²SCAN and LAK are meta-GGAs, and HSE06 is a screened hybrid. A quadrupole coupling, as NMR sees it, is C_Q = eQV_zz/h, where V_zz is the largest principal value in size of the electric field gradient at the nucleus, with the atoms at rest and no spin. η is that tensor's asymmetry, from 0 to 1, and near 1 the sign of C_Q means little. Q is 2.85783 for ²H, −25.58 for ¹⁷O, 772 for ¹¹⁵In, 107 for ⁷¹Ga and 122 for ⁶⁷Zn, in mb (Pyykkö, Mol. Phys. 116, 1328, 2018), the last good to 8%. The cores are frozen, so their polarisation is left out. The atoms described are any H, any hydroxyl's O, the nearest metal to any H on metal and, where electrons are trapped, the nearby metal or pair of metals whose spheres gain most s electrons in r²SCAN. Beside an H, those must also match the metals that hold the electrons in our DFT code. If that leaves no O or no metal, the most changed one is added, which is that within 4 Å whose 1s level the defect moves most, up or down. In, Ga and Zn count as bonded to O within 2.65, 2.35 and 2.5 Å, and to H within 2.45, 2.2 and 2.25, and H to O within 1.3.", "film's_making": "The film is modelled by 8 cubic, periodic and stoichiometric cells of 154 atoms, with no surface and no hydrogen of their own. A learned potential cooled each from a melt, at 10 K/ps from 1,900 to 700 K, at no pressure. r²SCAN relaxed the cells to zero pressure, though a cube keeps a shear stress of about 1 GPa, and aged them: it put a vacancy (neutral, and +2) or a proton at each O, or a hydride beside each metal atom, relaxed, undid that and relaxed again, and kept any form that was over 0.04 eV lower with no O–O or metal–metal bond. A wider search can still find lower ones. A sputtered or ALD film isn't made so, and its structure may differ.", "known_errors": "Against PySCF's r²SCAN with all electrons in 11 small molecules, the gradients at In, Ga and Zn were on average 10 to 12% too small with the usual potentials, and 2 to 4% with semicore ones, which free the next s and p shells. With either they were about 4% too small at O, and 3% too large at H. In four cells of amorphous InGaZnO₄, semicore potentials raised In's by 10%, Ga's by 9% and Zn's by 4%. No value here is corrected for that. In five defects' cells with the usual potentials, a cutoff of 600 eV or four k-points moved an element's in r²SCAN by under 1% on average. No larger cell was tried, and no second code has repeated a film.", "lab_check": "Against seven measured couplings of Zn, Ga and O in crystalline oxides and hydroxides, r²SCAN's median miss was 20%, which misses our bar of 15%, LAK's 20% and HSE06's 18%. r²SCAN's were 20 to 26% too small at three Ga, 43% at the one Zn, and up to 17% too large at three O. With semicore potentials, which we tried afterwards, its median miss was 18%. We found none at In or H, or in a film.", "series": "Quadrupole couplings: oxygen vacancies in amorphous In–Ga–Zn oxide (In:Ga:Zn = 1:3:6)", "cell": {"name": "cell 3, site 127", "atoms_with_no_defect": "In7 Ga21 Zn42 O84", "side_Å": 12.53, "film's_density_g/cm³": 5.44}, "charge": "+2", "metals_about_the_vacant_site_in_the_perfect_film": "InZn2", "atoms_within_4_Å_of_the_defect_or_described_below,_by_their_numbers_in_this_cell,_xyz_in_Å": "the vacant site: 0.00 0.00 0.00; In 2: 1.77 -0.88 1.14; Zn 65: 1.20 1.84 -1.35; O 136: 1.74 -2.02 -0.71; O 139: 0.80 0.93 2.59; O 90: -2.69 0.80 -0.70; Zn 61: 1.01 -1.21 -2.46; Zn 48: -2.31 -0.98 -1.52; O 151: 1.28 2.68 0.32; Zn 53: -2.63 0.95 1.22; O 150: 0.19 -2.60 1.66; O 82: -1.95 -0.50 2.36; Zn 28: -1.64 -2.25 1.47; O 146: -0.82 -1.65 -2.56; Ga 20: 0.24 2.60 1.80; O 93: 2.11 0.48 -2.38; O 96: 3.25 0.38 0.27; O 72: -1.58 2.53 1.75; O 87: -0.30 2.59 -2.36; O 128: -2.45 -2.58 -0.37; Zn 43: 0.71 -3.55 -0.09; Zn 50: -0.60 0.05 3.70; In 1: -2.32 2.64 -1.73", "nuclei": [{"nucleus": "¹⁷O of atom 139", "is": "the most changed O within 4 Å", "neighbours_(and_how_many_O_each_metal_has)": "Ga at 1.93 Å (4 O), Zn at 2.00 Å (4 O), Zn at 2.00 Å (4 O), In at 2.51 Å (5 O)", "from_the_defect_Å": 2.87, "in_the_perfect_film": "Ga at 1.88 Å (4 O), Zn at 1.93 Å (4 O), Zn at 1.96 Å (4 O)", "moved_from_there_Å": 0.26, "in_the_perfect_film_in_r²SCAN": {"C_Q_MHz": 2.28, "η": 0.86}, "C_Q_MHz": {"r²SCAN": -2.25, "LAK": -2.26, "HSE06": -2.32}, "η": {"r²SCAN": 0.97, "LAK": 0.94, "HSE06": 0.98}}, {"nucleus": "¹¹⁵In of atom 2", "is": "the most changed metal within 4 Å", "neighbours": "O at 2.01, 2.12, 2.17, 2.40 and 2.51 Å; nearest metal Zn at 3.13 Å", "from_the_defect_Å": 2.28, "in_the_perfect_film": "O at 2.05, 2.06, 2.18, 2.26 and 2.44 Å; nearest metal Zn at 3.09 Å", "moved_from_there_Å": 0.22, "in_the_perfect_film_in_r²SCAN": {"C_Q_MHz": -374, "η": 0.41}, "C_Q_MHz": {"r²SCAN": 284, "LAK": 277, "HSE06": 303}, "η": {"r²SCAN": 0.91, "LAK": 0.92, "HSE06": 0.89}}], "other_atoms_within_4_Å": {"columns": "the atom (and its neighbours), its distance from the defect in Å, C_Q in MHz in the perfect film in r²SCAN, the same here in r²SCAN, LAK and HSE06, and η here in r²SCAN", "rows": ["Zn 65 (4 O) 2.58 15.8 36.4 37.1 36.9 0.54", "O 136 (In2Zn2) 2.76 -2.70 -4.36 -4.20 -4.61 0.46", "O 90 (InZn3) 2.90 -2.09 -1.44 -1.35 -1.55 0.43", "Zn 61 (4 O) 2.92 -19.4 -21.0 -21.2 -21.9 0.23", "Zn 48 (4 O) 2.94 -17.4 -15.5 -15.7 -16.2 0.54", "O 151 (GaZn2) 2.99 4.61 5.56 5.17 5.73 0.31", "Zn 53 (4 O) 3.05 13.0 20.9 21.5 21.2 0.48", "O 150 (InGaZn2) 3.09 -2.11 -3.17 -3.14 -3.25 0.59", "O 82 (GaZn3) 3.10 1.40 0.59 0.49 0.63 0.58", "Zn 28 (4 O) 3.15 19.5 19.3 19.6 19.5 0.69", "O 146 (GaZn2) 3.16 5.81 6.19 5.86 6.32 0.16", "Ga 20 (4 O) 3.17 9.1 -14.9 -15.1 -15.6 0.71", "O 93 (Ga2Zn2) 3.21 -1.95 -1.56 -1.55 -1.62 0.76", "O 96 (InGaZn) 3.29 5.23 5.55 5.20 5.77 0.58", "O 72 (Ga2Zn) 3.45 5.22 4.70 4.32 4.93 0.87", "O 87 (InZn3) 3.52 -1.80 -1.75 -1.58 -1.94 0.94", "O 128 (GaZn3) 3.58 -2.24 -2.30 -2.23 -2.37 0.60", "Zn 43 (4 O) 3.62 24.4 25.5 25.9 25.8 0.76", "Zn 50 (4 O) 3.75 14.3 17.3 17.6 17.5 0.60", "In 1 (5 O) 3.92 258 238 234 250 0.33"]}, "run_times": ["r²SCAN ground state, with core levels and field gradients, in VASP, 2 runs (153 to 154 atoms): 355 to 391 s each on 16 vCPUs (AMD EPYC, Intel Xeon).", "LAK ground state, with core levels and field gradients, in VASP (153 atoms): 924 s on 16 vCPUs (AMD EPYC).", "HSE06 ground state, with core levels and field gradients, in VASP (153 atoms): 2,980 s on 16 vCPUs (Intel Xeon)."]}